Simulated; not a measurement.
{"step": "CH2CHCH2* + O* → CH2CHCH* + OH*", "face": "Ir(211)", "about": "Part of a network of reactions for the thermal atomic layer deposition of Ir on itself. The slab was cut from the crystal at rev-vdW-DF2's lattice (a = 3.859 Å), and is 8.5 Å thick, with its lowest 50% of atoms held. It has (111) terraces three atoms wide, between (100) steps. In rev-vdW-DF2's tests of this slab with Cl, CO and an adatom, a finer k-mesh than the energies' moved an energy of adsorption by up to 0.008 eV (0.4%), a wider cell (where the site was the same) by 0.009 eV (0.5%), and more held layers by 0.02 eV (1.2%), where the percentages are of those energies' mean size.", "method": "Plane-wave PAW DFT in our DFT code. rev-vdW-DF2 made the structures and vibrations, from starts that learned potentials proposed, and r²SCAN+rVV10, optB88-vdW and RPBE are single points on those structures. optB88-vdW is close kin to rev-vdW-DF2, so their agreement shows little, and RPBE has no dispersion, so it binds large fragments too weakly. A star marks what is adsorbed. Each fragment is alone in its cell on a clean face, where a film that grows is crowded and rough. Energies are electronic, with no zero-point energy unless they say so. The slab is Ir72, with its lowest 36 atoms held, in a cell of 1.09 nm² by 25 Å, with a dipole correction. Its k-mesh is 2×2 shifted for structures and 3×3 shifted for energies, which are extrapolated from a Gaussian smearing of 0.2 eV. Each energy had a search for lower electronic states. rev-vdW-DF2's also tested for a magnet, and the other methods have spin only where it found one. Wavenumbers are with the slab held still, so by the reduced mass the stretch of a bond to one of its atoms is too low, by up to about half where that atom is much the lighter. Reactants and products are each at their lowest found, and apart, from runs that aren't among those timed here. Atoms count as bonded within 1.22 times the sum of their covalent radii plus 0.1 Å, and hollows of different stacking aren't told apart.", "search": "The learned potential PET-MAD began 18 scans and 40 guesses with the bonds half made, and refined the lowest, which it also tried at 24 other places. Another learned potential climbed from 32 copies of the lowest tops. DFT tried 3 of the lowest paths, and a lower one may exist. Moves between sites and conformers are taken to be faster than the step. One calculator jumped between all these structures, which is the likely cause of any warning on its trajectory's energy.", "known_errors": ["Against 15 barriers of small molecules on Ru, Rh, Ir and NiAl, derived from measurements (three are those of functionals that match molecular beams, one of them RPBE), the mean absolute error was 0.41 eV (46% of the mean size) in rev-vdW-DF2, 0.50 (55%) in r²SCAN+rVV10, 0.35 (39%) in optB88-vdW and 0.16 (18%) in RPBE. On average rev-vdW-DF2 put the 7 from the gas 0.56 eV (77%) too low, the 5 splittings on the surface 0.29 eV (31%) too low and the 3 recombinations 0.28 eV (22%) too high. In rev-vdW-DF2, 29 differences between them of over 0.2 eV (0.87 on average) were 58% off, and 86% had the right sign. So rev-vdW-DF2 missed our pass mark (0.2 eV and 25%, with differences under 50% off and 85% right in sign). RPBE met it. Trends between faces are barely tested. No measured case had a halogen, a precursor or a large ligand, or was on Mo or a silicide.", "A random 162 steps were searched again on PET-MAD alone, about three times as hard and from another seed. In rev-vdW-DF2 its top was over 0.1 eV lower (about 14% of a typical barrier) in 24, and that much higher in 11. Only 10 of the lower ones were converged saddles that lead to the products, and those were at most 0.5 eV lower.", "As a test of the program alone, VASP made r²SCAN+rVV10 single points on the same structures for 1099 steps of smaller fragments without spin. Its barriers differed from our DFT code's by a mean 0.004 eV (0.6% of their mean size), and by at most 0.03."], "outcome": "The top is a saddle that was converged on DFT's forces, with a negative curvature along its mode. DFT relaxations from its two sides gave the structures before and after it. Those could stop at 0.05 eV/Å, so either may be a shelf and no true minimum.", "top_above_the_reactants_eV": {"rev-vdW-DF2": 1.75, "r²SCAN+rVV10": 1.88, "optB88-vdW": 1.79, "RPBE": 1.75, "range": "0.13 eV, 7% of their mean size (0.13 eV without RPBE)"}, "reaction_energy_eV": {"rev-vdW-DF2": 0.2, "r²SCAN+rVV10": 0.17, "optB88-vdW": 0.24, "RPBE": 0.33, "range": "0.16 eV, 68% of their mean size (0.07 eV without RPBE)", "signs": "agree"}, "rates": {"about": "By transition-state theory, at kT/h over the highest in free energy of the top and the two sides, with no tunnelling, diffusion or count of equivalent paths. Where two fragments meet, a constant is per site, and is to be multiplied by both coverages. The adsorbate's atoms vibrate harmonically on a rigid slab, with imaginary modes and those under 50 cm⁻¹ raised to that, which understates the entropy of what is loosely bound.", "°C": [200, 300, 400], "forward": {"rev-vdW-DF2_zero_point_change_to_the_top_eV": -0.17, "rev-vdW-DF2_prefactor_over_the_top_at_300_°C_per_s": "4.3e+12", "log10_rate_constant_per_s": {"rev-vdW-DF2": [-4.2, -1.2, 0.9], "r²SCAN+rVV10": [-5.7, -2.4, -0.1], "optB88-vdW": [-4.7, -1.6, 0.5], "RPBE": [-4.2, -1.2, 0.9], "range": [1.5, 1.2, 1.0], "range_without_RPBE": [1.5, 1.2, 1.0]}}, "backward": {"rev-vdW-DF2_zero_point_change_to_the_top_eV": -0.16, "rev-vdW-DF2_prefactor_over_the_top_at_300_°C_per_s": "1.6e+13", "log10_rate_constant_per_s": {"rev-vdW-DF2": [-1.7, 0.9, 2.8], "r²SCAN+rVV10": [-3.4, -0.5, 1.6], "optB88-vdW": [-1.7, 0.9, 2.8], "RPBE": [-0.2, 2.1, 3.8], "range": [3.2, 2.6, 2.2], "range_without_RPBE": [1.7, 1.4, 1.2]}}}, "in_rev-vdW-DF2": {"apart": {"CH2CHCH2*": "C to 1 Ir (×2); C to 2 Ir", "O*": "O to 2 Ir", "CH2CHCH*": "C to 2 Ir; C to 1 Ir (×2)", "OH*": "O to 2 Ir"}, "along_the_path": {"before": {"eV_against_the_top_on_the_structures_mesh": -1.06, "parting_C1–H3_Å": 1.09, "forming_H3–O9_Å": 2.55, "bonded": "C to 1 Ir (×3); O to 1 Ir"}, "top": {"eV_against_the_top_on_the_structures_mesh": 0.0, "parting_C1–H3_Å": 1.48, "forming_H3–O9_Å": 1.15, "bonded": "C to 1 Ir (×3); O to 1 Ir"}, "after": {"eV_against_the_top_on_the_structures_mesh": -0.76, "parting_C1–H3_Å": 4.1, "forming_H3–O9_Å": 0.98, "bonded": "C to 1 Ir (×3); O to 1 Ir"}}, "at_the_top": {"bonds_to_the_slab_Å": {"C1–Ir(s)": [1.99], "C4–Ir(s)": [2.36], "C6–Ir(s)": [2.12], "O9–Ir(s)": [1.85]}, "own_bonds_Å": {"C1–H2": 1.1, "C1–C4": 1.44, "C4–H5": 1.09, "C4–C6": 1.46, "C6–H7": 1.1, "C6–H8": 1.1, "H3–O9": 1.15}, "bader_charge_e": -0.62, "bader_charges_e": {"C1": -0.29, "H2": 0.07, "H3": 0.45, "C4": -0.07, "H5": 0.07, "C6": -0.12, "H7": 0.05, "H8": 0.05, "O9": -0.81}, "work_function_eV": {"clean": 5.53, "with_it": 5.22}, "d_band_centre_of_the_bonded_atoms_when_clean_eV": -1.9, "largest_move_of_a_slab_atom_Å": 0.12, "wavenumbers_cm-1": "1181i 85 112 161 192 325 381 473 494 586 680 709 785 875 935 965 977 1104 1132 1171 1235 1343 1402 2967 2980 3047 3064", "structure_Å": "C1 0.00 0.00 1.82; H2 0.71 0.84 1.83; H3 0.87 -1.16 2.10; C4 -1.39 0.21 2.09; H5 -1.98 -0.60 2.54; C6 -2.04 1.52 1.98; H7 -1.37 2.38 1.91; H8 -2.89 1.68 2.66; O9 1.65 -1.98 1.90; Ir(s) -0.61 -0.69 0.05; Ir(s) -2.76 1.02 0.06; Ir(s) 1.52 -2.46 0.11"}}, "run_times": ["a search for a fragment's poses with the learned potential PET-MAD (80 atoms): 439 s on 16 vCPUs (AMD EPYC).", "a search for a step's saddles with the learned potential PET-MAD (81 atoms): 1,862 s on 16 vCPUs (AMD EPYC).", "rev-vdW-DF2 search for a saddle and its ends in our DFT code, with the learned potential PET-MAD choosing the steps, 2 runs (81 atoms): 552 to 1,335 s each on 16 vCPUs (AMD EPYC).", "rev-vdW-DF2 relaxation of a slab in our DFT code (72 atoms): 37 s on 16 vCPUs (AMD EPYC).", "rev-vdW-DF2 single point on a slab in our DFT code, with a search for lower electronic states, 3 runs (72 to 81 atoms): 23 to 332 s each on 16 vCPUs (AMD EPYC).", "r²SCAN+rVV10 single point on a slab in our DFT code, with a search for lower electronic states, 2 runs (72 to 81 atoms): 120 to 191 s each on 16 vCPUs (AMD EPYC).", "optB88-vdW single point on a slab in our DFT code, with a search for lower electronic states, 2 runs (72 to 81 atoms): 48 to 265 s each on 16 vCPUs (AMD EPYC, Intel Xeon).", "RPBE single point on a slab in our DFT code, with a search for lower electronic states, 2 runs (72 to 81 atoms): 37 to 52 s each on 16 vCPUs (AMD EPYC).", "searches for saddles and their ends with a learned potential, and not DFT (81 atoms): 16 s on one shared H100.", "rev-vdW-DF2 force constants of an adsorbate by finite differences in our DFT code, 2 runs (81 atoms): 632 to 1,047 s each on 16 vCPUs (AMD EPYC, Intel Xeon)."]}